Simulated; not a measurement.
{"formula": "MgTiAgAu", "space_group": "F-43m", "property": "plasma frequency and Fermi velocity", "method": {"name": "r²SCAN", "program": "The DFT code and BoltzTraP2 26.3.1", "known_error": "In our tests on 28 metals, its plasma frequencies missed the measured ones by 13% in the median and were mostly too high, most of all in the magnets Fe and FeSn, at 1.7 and 2.6 times the measured."}, "notes": ["BoltzTraP2 interpolated the bands from 144 irreducible k-points. The sums over the Fermi surface are at 300 K, without spin–orbit coupling. The plasma frequency is Drude's, unscreened. All electrons are taken to have one mean free path λ, which isn't calculated. Correlations that make electrons heavier are left out.", "These are the figures of the magnetic order that is given, and can change much with that order."], "caution": "The crystal's structure or ground state is in some doubt; see the notes after the results.", "values": {"plasma_frequency_eV": 3.53, "rms_fermi_velocity_1e5_m_per_s": 3.81, "resistivity_times_mean_free_path_1e-16_ohm_m2": 16.3}, "structure": {"cell": {"a": 6.497}, "sites": [["Mg", "4a", 0, 0, 0], ["Ti", "4b", 0.5, 0.5, 0.5], ["Ag", "4c", 0.25, 0.25, 0.25], ["Au", "4d", 0.75, 0.75, 0.75]], "relaxed_in": "r²SCAN", "starting_structure": "a calculated one from the Open Quantum Materials Database"}, "ground_state": {"method": "r²SCAN", "program": "dft", "energy_above_hull_meV_per_atom": 91, "magnetic_order": "antiferromagnetic", "kind_of_order_is_decided_in_this_method": false}, "notes_on_the_results": {"notes": ["On their own k-mesh, these sums have 0.56 states per eV and atom at the Fermi level.", "The remaining notes are on the crystal's structure and ground state.", "The magnetic order is undecided, since the lowest states are too close to rank with confidence. Only some starts reach its moments, and DFT often gives such a metal moments that the real one lacks, so this one's may not be real."]}, "run_times": {"this_property": ["r²SCAN single point with band energies, 3 runs (8 atoms, 1,728 k-points, spin-polarised): from 25 s (bands at 60 k-points) to 82 s (bands at 144 k-points) on 16 vCPUs, summing to 2.9 min.", "BoltzTraP2, band interpolation and Boltzmann transport, 2 runs (8 atoms): 7 s (12 bands, 60 irreducible k-points) and 8 s (14 bands, 144 irreducible k-points) on 4 vCPUs (AMD EPYC).", "Together these used 48 vCPU-minutes."]}}